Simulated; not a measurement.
{"formula": "Al2CS", "space_group": "I-42d", "property": "self-trapping of a carrier as a small polaron", "of": {"carrier": "hole"}, "method": {"name": "r²SCAN supercell at one k-point, searched from several distortions in PBEsol, with the carrier's self-interaction avoided by taking its energy from an orbital of the distorted, neutral cell and its forces from a run with a twentieth of it", "program": "VASP 6.6.1, with our DFT code for the permittivities", "known_error": "In 34 cases in oxides and halides, of which only three were free holes, it agreed with measurement on whether a carrier traps itself."}, "notes": ["A starting distortion around a single atom was calculated for C and S, and for no other element.", "The remaining notes are on the crystal's structure and ground state.", "The gap in r²SCAN is typically 20 to 30% too narrow, by our tests."], "values": {"trapping_energy_eV": 0.0}, "structure": {"cell": {"a": 5.015, "c": 9.68}, "sites": [["Al", "8d", 0.1762, 0.25, 0.125], ["C", "4a", 0, 0, 0], ["S", "4b", 0, 0, 0.5]], "relaxed_in": "r²SCAN", "starting_structure": "a calculated one from the Open Quantum Materials Database"}, "ground_state": {"method": "r²SCAN", "program": "our DFT code", "energy_above_hull_meV_per_atom": 0, "magnetic_order": "none"}, "notes_on_the_results": {"notes": ["The supercell has 64 atoms, and its images lie 10.0 Å apart. In that cell, at one mean-value k-point, away from Γ, VASP relaxed three starting distortions with PBEsol, in which none bound the hole, and then the likeliest of them with r²SCAN. In r²SCAN, at that k-point, the undistorted cell's highest filled orbital is 53% on C, 34% on S and 13% on Al, counting only what lies within spheres about the atoms.", "No self-trapped hole was found. From the likeliest starting structure it spread too far to count as localised in both functionals, even when the forces that it exerts on the atoms were artificially increased. So the trapping energy is given as 0. A large polaron, wider than the cell, isn't ruled out."]}, "run_times": {"this_property": ["Our DFT code, r²SCAN single point (8 atoms, 75 k-points): 3 s on 4 vCPUs (AMD EPYC 9R45).", "Our DFT code, r²SCAN DFPT Γ-point phonons, permittivity and Born charges with their ground state (8 atoms, 128 k-points, further k-points of its own for the field's response): 12 s on 16 vCPUs (Intel Xeon).", "pydefect, finite-size charge corrections: 3 s on 4 vCPUs (AMD EPYC)."]}}